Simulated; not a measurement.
{"formula": "CsCeTe2", "space_group": "R-3m", "property": "relaxed structure and formation energy", "method": {"name": "r²SCAN+rVV10", "program": "dft", "known_error": "On compounds with a large volume per atom in our tests, it missed measured formation enthalpies by 0.06 eV per atom and volumes by 1.7% on average. Its competing phases and elements may have used any of our builds. Put on one zero, their energies agreed within 0.13 meV per atom in nine of ten, but about one magnetic run in fifty ended in another state."}, "notes": ["Two compounds that might be among its lowest competing phases, Cs₃Ce₁₁Te₁₈ (structure by analogy, space group C2/m, with 32 atoms in its primitive cell) and CsCe₃Te₅ (structure by analogy, space group Pnma, with 36 atoms in its primitive cell), went uncalculated, so the energy above the hull may be too low.", "A learned potential took the relaxation's first steps, and DFT finished it. No distortion of lower symmetry was looked for, except any that an order of spins or orbitals brings, so the crystal may be unstable against one.", "The values with spin–orbit coupling rest on a further run, with no atom moved and the spins started along c. All the others leave it out.", "The hull is built from a list of measured and predicted phases of these elements, in the same method. Most of those were relaxed by a learned potential and then loosely by DFT, which in a few left the potential's cell as it was.", "The formation energy is relative to bcc Cs, fcc Ce and trigonal Te.", "Our list of phases has no other structure of this formula, so none was compared.", "r²SCAN leaves the 4f electron of trivalent Ce at the Fermi level, which can make an insulator a metal. A partly filled 4f shell has several states in r²SCAN, and a calculation can end in one that is up to 0.1 eV per atom above the lowest.", "Its gap is called direct or indirect in the zone of the magnetic cell, which is twice as large as the crystal's primitive cell and folds its bands.", "r²SCAN+rVV10 can choose the wrong magnetic order, or give one to a crystal that really has none.", "The moment on Ce is the spin alone, without the orbital moment, which opposes the spin and is usually larger."], "caution": "Some of these results are doubtful; see the notes after them.", "values": {"formation_energy_eV_per_atom": -1.679, "energy_above_hull_meV_per_atom": 0, "cohesive_energy_eV_per_atom": 4.21, "band_gap_eV": 1.01, "gap_is_direct": true, "least_direct_gap_eV": 1.01, "density_g_per_cm3": 5.21, "volume_Å3_per_atom": 42.1, "magnetic_order": "antiferromagnetic", "kind_of_order_is_decided_in_this_method": true, "net_moment_μB_per_formula_unit": 0.0, "formation_energy_with_spin_orbit_eV_per_atom": -1.672, "band_gap_with_spin_orbit_eV": 0.93, "dimensions_of_bonding": 3, "is_polar": false, "nearest_neighbours_Å": {"Ce–Te": 3.22, "Cs–Te": 3.81}, "neighbours": {"Cs": "6 Te at 3.81 Å [CsTe₆ octahedron, angles 76 to 104°]", "Ce": "6 Te at 3.22 Å [CeTe₆ octahedron, angles 86 to 94°]", "Te": "3 Ce at 3.22 Å and 3 Cs at 3.81 Å"}, "lowest_mixture_of_other_formulas": [{"formula": "Ce2Te3", "space_group": "Pnma", "share_of_atoms": 0.625, "formation_energy_eV_per_atom": -1.74, "structure_is_from": "the Materials Project"}, {"formula": "Cs2Te", "space_group": "Pnma", "share_of_atoms": 0.375, "formation_energy_eV_per_atom": -1.257, "structure_is_from": "the Materials Project"}], "energy_above_that_mixture_meV_per_atom": -120}, "structure": {"cell": {"a": 4.689, "c": 26.539}, "sites": [["Cs", "3a", 0, 0, 0], ["Ce", "3b", 0, 0, 0.5], ["Te", "6c", 0, 0, 0.2323]], "relaxed_in": "r²SCAN+rVV10", "before_relaxation": {"source": "a calculated one from the Alexandria database", "space_group": "R-3m", "cell": {"a": 4.725, "c": 26.71}, "sites": [["Cs", "3a", 0, 0, 0], ["Ce", "3b", 0, 0, 0.5], ["Te", "6c", 0, 0, 0.2312]]}}, "notes_on_the_results": {"notes": ["Through its 6 Te, Ce shares edges with 6 Ce. That count leaves out Cs.", "The relaxed crystal is itself among the listed phases, one built by analogy with a form of CsNdTe₂.", "Beside the open 4f shell of trivalent Ce, the gap in r²SCAN+rVV10 usually opens at the 4f levels, and one of this size was typically a third of HSE06's in our tests."]}, "run_times": {"relaxation_and_ground_state": ["The learned potential PET-MAD, first guess at the structure, which DFT may not use (4 atoms): 21 s on 4 vCPUs (Intel Xeon).", "r²SCAN+rVV10 single point, 8 runs (4 atoms, spin-polarised): from 25 s (200 k-points, light settings) to 9.0 min (240 k-points) on 4 vCPUs (Intel Xeon), summing to 16 min.", "r²SCAN+rVV10 single point, 3 runs (8 atoms, spin-polarised, light settings): from 16 s to 30 s (both of those: 196 k-points) on 16 vCPUs (Intel Xeon), summing to 73 s.", "r²SCAN+rVV10 relaxation, 5 runs (spin-polarised): from 72 s (4 atoms, 256 k-points, 6 steps) to 2.0 min (8 atoms, 135 k-points, 3 steps) on 16 vCPUs (Intel Xeon), summing to 8.0 min.", "r²SCAN+rVV10 single point (4 atoms, 338 k-points, light settings): 9 s on 4 vCPUs (Intel Xeon).", "r²SCAN+rVV10 single point, 2 runs (8 atoms, 100 k-points, spin-polarised, light settings): 12 to 22 s each on 16 vCPUs (Intel Xeon).", "r²SCAN+rVV10 single point with band energies, 2 runs (8 atoms, 135 k-points, spin-polarised): 44 s (bands at 40 k-points) and 60 s (bands at 65 k-points) on 16 vCPUs (Intel Xeon).", "r²SCAN+rVV10 single point with band energies (8 atoms, 25 k-points, bands at 10 k-points, spin-polarised): 2.7 min on 4 vCPUs (Intel Xeon).", "r²SCAN+rVV10+SOC single point with band energies (8 atoms, 25 k-points, bands at 10 k-points): 3.2 min on 16 vCPUs (Intel Xeon).", "Together these used 5.2 vCPU-hours."]}}